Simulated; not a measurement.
{"formula": "SrIrPd2Al4", "space_group": "R-3m", "property": "orbital make-up of the electronic states", "method": {"name": "r²SCAN, with Löwdin's projections of the states", "program": "our DFT code", "known_error": "In our tests on 61 crystals, our DFT code and VASP agreed within 0.05 eV on a centre and 1 point on a share nine times in ten, but another choice of orbitals often changes a share by 10 to 60% of itself, and typically moves a centre by 0.1 eV, or by 0.3 for an early metal's d and 0.7 for a metal's p."}, "notes": ["Our DFT code projects the states on free atoms' orbitals, made orthogonal by Löwdin's method, and our own script averages over energy, so counts and shares are approximate.", "A shell's centre is the mean energy of the middle 80% of its filled states, over all its element's atoms, and its marks are the means around their 10% and 90% points. Its count includes its share of the bonds, so a formally empty shell has one too.", "Energies are from the Fermi level, and states are counted down to −12 eV, or −17 for Al 3p. A shell may have gaps between its marks, so its centre is a mean and needn't be a level. Weight in a distant band can pull a mark far out, and the centre too.", "Densities of states are of both spins, and are converged to about 5%, except beside narrow peaks and in dips. Those at the Fermi level are averaged over about 0.1 eV, so beside a steep edge they take in its tail.", "The rest of the states lies in shells that aren't named, such as most elements' outer s, or in no orbital, as between the atoms. Most metals' empty p shells aren't projected on, so their neighbours' counts and shares take in part of that weight.", "The empty d shell of Sr is projected on for the shares, and not for the counts.", "The d shell of Sr is wide enough to take in part of the neighbours' states, so its weight at the Fermi level can be too high.", "These states are calculated without spin–orbit coupling, which would split Ir 5d."], "values": {"filled_shells": {"Ir 5d": {"electrons_per_atom": 8.2, "centre_eV": -3.63, "lower_mark_eV": -6.3, "upper_mark_eV": -1.7}, "Pd 4d": {"electrons_per_atom": 9.3, "centre_eV": -4.02, "lower_mark_eV": -5.8, "upper_mark_eV": -2.4}, "Al 3p": {"electrons_per_atom": 2.3, "centre_eV": -3.52, "lower_mark_eV": -7.7, "upper_mark_eV": -0.6}}, "states_at_the_fermi_level_per_eV_per_atom": 0.46, "mean_states_per_eV_per_atom_in_ranges_from_the_fermi_level": {"−1.5 to 0 eV": 0.38, "−0.3 to 0 eV": 0.42, "0 to 0.3 eV": 0.34, "0 to 1.5 eV": 0.37}, "shares_at_the_fermi_level_percent": {"Al 3p": 39, "Sr 4d": 16, "Ir 5d": 16, "Pd 4d": 13, "the rest": 15}, "states_at_the_fermi_level_per_eV_per_atom_of_its_element": {"Sr 4d": 0.6, "Ir 5d": 0.58, "Pd 4d": 0.24, "Al 3p": 0.36}}, "structure": {"cell": {"a": 4.247, "c": 28.824}, "sites": [["Sr", "3a", 0, 0, 0], ["Ir", "3b", 0, 0, 0.5], ["Pd", "6c", 0, 0, 0.2287], ["Al", "6c", 0, 0, 0.1375], ["Al", "6c", 0, 0, 0.4118]], "relaxed_in": "r²SCAN", "starting_structure": "a calculated one from the Alexandria database"}, "ground_state": {"method": "r²SCAN", "program": "our DFT code", "energy_above_hull_meV_per_atom": 77, "magnetic_order": "none"}, "notes_on_the_results": {"notes": ["Within 1.5 eV of the Fermi level the density of states, per eV and atom and averaged over about 0.1 eV, is highest (0.48) at the lower end of that range. Within 1.5 eV of the Fermi level it is lowest (0.27) at −0.85 eV."]}, "run_times": {"this_property": ["Our DFT code, r²SCAN single point with density of states, 2 runs (8 atoms, 10×10×10 k-mesh, 18×18×18 k-mesh for the density of states): 23 to 27 s each on 16 vCPUs (AMD EPYC).", "Of these, the runs added for the analysis of the shells (methods run: r²SCAN) used 7.2 vCPU-minutes.", "Of these, the runs added for the analysis of the Fermi level (methods run: r²SCAN) used 6.1 vCPU-minutes.", "A calculation may also rest on runs that weren't added for it."]}}